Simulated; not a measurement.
{"formula": "Fe2O3", "space_group": "R-3c", "property": "vacancy", "of": {"defect": "O vacancy", "charge": 0}, "method": {"name": "r²SCAN+U (U = 2.5 eV on Fe) supercell, relaxed in a fixed cell", "program": "dft"}, "notes": ["It is in an antiferromagnetic supercell of 80 atoms that repeats every 10.1 Å.", "With a U, the energy of elemental O has a shift that is fitted to measured formation enthalpies.", "In the compound the chemical potential of O is at most its element's, and wherever it is lower, the vacancy costs less by as much.", "Only the neutral defect was calculated, though in a crystal with a gap a charged one may cost less.", "The remaining notes are on the crystal's structure and ground state.", "In our tests on oxides, the gap in r²SCAN with a U missed measured ones by 0.5 eV on average, and was about as often too wide as too narrow.", "r²SCAN+U can choose the wrong magnetic order, or give one to a crystal that really has none."], "values": {"formation_energy_with_its_atom_put_in_its_element_eV": 4.06, "element_as": "O₂'s fitted energy", "change_of_net_moment_muB": 0.0}, "structure": {"cell": {"a": 5.048, "c": 13.785}, "sites": [["Fe", "12c", 0, 0, 0.145], ["O", "18e", 0.3055, 0, 0.25]], "relaxed_in": "r²SCAN+U (U = 2.5 eV on Fe)", "starting_structure": "a measured one from the Crystallography Open Database"}, "ground_state": {"method": "r²SCAN+U", "program": "dft", "energy_above_hull_meV_per_atom": 0, "magnetic_order": "antiferromagnetic"}, "notes_on_the_results": {"notes": ["Relaxing moves the nearest atoms: 4 Fe by 0.09 Å outwards on average.", "The crystal's gap in r²SCAN+U is 2.44 eV, and the vacancy leaves 2.0 electrons in it, about 0.8 eV above the valence band. Further filled levels lie up to about 0.1 eV above the valence band.", "Taken as a simple anion's, the vacancy frees two electrons. A U can hold them on single atoms, so relaxations were started with them on chosen atoms, and with none chosen. In the lowest, they go mainly to 2 Fe at 2.0 Å from the empty site. The moment within those atoms' spheres is 3.4 μB, against 3.9 in the crystal. Of the three starts, two ended in that state. The start on 1 Fe at 2.0 Å and 1 Fe at 3.4 Å ended with them on 1 Fe at 2.0 Å and 1 Fe at 3.4 Å, 0.57 eV higher. Other placements may be lower.", "A learned potential (PET-OMat) gave DFT its first guess, and found no other low minimum by pushing the atoms around this vacancy."]}, "run_times": {"this_property": ["The learned potential PET-OMat, relaxations of a supercell with a vacancy (79 atoms, 1 defect position): 39 s on 16 vCPUs (AMD EPYC).", "r²SCAN+U relaxation in a fixed cell, 4 runs (2×2×2 k-mesh, spin-polarised): from 64 s (80 atoms, 4 steps) to 4.5 min (79 atoms, 6 steps) on 16 vCPUs, summing to 9.0 min.", "r²SCAN+U single point, 2 runs (10 atoms, spin-polarised): 6 s (4×4×4 k-mesh) and 10 s (200 k-points) on 4 vCPUs (AMD EPYC).", "r²SCAN+U single point (79 atoms, 25 k-points, spin-polarised): 2.2 min on 16 vCPUs (AMD EPYC).", "Together these used 3.2 vCPU-hours.", "Its runs, timed or not, include those on the perfect crystal, but not any shared ones behind its element's energy."]}}